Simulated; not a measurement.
{"formula": "TiCo4Ga", "space_group": "F-43m", "property": "plasma frequency and Fermi velocity", "method": {"name": "r²SCAN", "program": "The DFT code and BoltzTraP2 26.3.1", "known_error": "In our tests on 28 metals, its plasma frequencies missed the measured ones by 13% in the median and were mostly too high, most of all in the magnets Fe and FeSn, at 1.7 and 2.6 times the measured."}, "notes": ["BoltzTraP2 interpolated the bands from 256 irreducible k-points. The sums over the Fermi surface are at 300 K, without spin–orbit coupling. The plasma frequency is Drude's, unscreened. All electrons are taken to have one mean free path λ, which isn't calculated. Correlations that make electrons heavier are left out.", "These are the figures of the magnetic order that is given, and can change much with that order.", "The remaining notes are on the crystal's structure and ground state.", "r²SCAN puts the magnetic metals Cr, Fe and Co too low in energy beside many of their compounds, so one that has been made can seem unstable, most of all where that element is among its competing phases.", "r²SCAN can give a metal moments that are too large, or that the real one lacks, and can choose the wrong order."], "structure": {"cell": {"a": 6.665}, "sites": [["Ti", "4a", 0, 0, 0], ["Co", "16e", 0.6253, 0.6253, 0.6253], ["Ga", "4c", 0.25, 0.25, 0.25]], "relaxed_in": "r²SCAN", "starting_structure": "a calculated one from the Alexandria database"}, "values": {"plasma_frequency_eV": 3.68, "rms_fermi_velocity_1e5_m_per_s": 2.11, "resistivity_times_mean_free_path_1e-16_ohm_m2": 8.31, "spin_polarisation_of_current_percent": -7}, "ground_state": {"method": "r²SCAN", "program": "dft", "energy_above_hull_meV_per_atom": 178, "magnetic_order": "ferrimagnetic"}, "notes_on_the_results": {"notes": ["The mean plasma frequency is 2.51 eV for the majority spin and 2.68 eV for the minority spin, which add in squares. In these sums the two spins have 0.60 and 0.84 states per eV and atom, with root-mean-square velocities of 2.23 and 2.01 × 10⁵ m/s. With one relaxation time, the current's spin polarisation is 7%, in favour of the minority spin."]}, "run_times": {"this_property": ["r²SCAN single point with band energies, 2 runs (6 atoms, 12×12×12 k-mesh, spin-polarised): 29 s (bands at 45 k-points) and 36 s (bands at 104 k-points) on 4 vCPUs (Intel Xeon).", "r²SCAN single point with band energies, 3 runs (6 atoms, 12×12×12 k-mesh, spin-polarised): from 25 s (bands at 256 k-points) to 40 s (bands at 320 k-points) on 16 vCPUs, summing to 95 s.", "BoltzTraP2, band interpolation and Boltzmann transport, 3 runs (6 atoms, 12 bands): from 7 s (256 irreducible k-points) to 9 s (104 irreducible k-points) on 4 vCPUs (AMD EPYC), summing to 25 s.", "Together these used 31 vCPU-minutes."]}}